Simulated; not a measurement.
{"formula": "RbKHgBr4", "space_group": "P2_1/m", "property": "relaxed structure and formation energy", "method": {"name": "r²SCAN+rVV10", "program": "dft"}, "notes": ["A learned potential took the relaxation's first steps, and DFT finished it. No distortion of lower symmetry was looked for, except any that an order of spins or orbitals brings, so the crystal may be unstable against one.", "The values with spin–orbit coupling rest on a further run, with no atom moved. All the others leave it out.", "The hull is built from a list of measured and predicted phases of these elements, in the same method. Most of those were relaxed by a learned potential and then loosely by DFT, which in a few left the potential's cell as it was.", "A label such as Br1 counts that element's sites, in the structure's order.", "The formation energy is relative to bcc Rb, bcc K, solid Hg and solid Br₂.", "Our list of phases has no other structure of this formula, so none was compared.", "The gap of a halide in r²SCAN+rVV10 is typically 25 to 35% too narrow, by our tests."], "structure": {"cell": {"a": 7.517, "b": 7.48, "c": 9.217, "beta": 107.66}, "sites": [["Rb", "2e", 0.2387, 0.25, 0.0563], ["K", "2e", 0.2298, 0.25, 0.5598], ["Hg", "2e", 0.7663, 0.25, 0.6844], ["Br", "2e", 0.5646, 0.25, 0.3992], ["Br", "2e", 0.5846, 0.25, 0.8853], ["Br", "4f", 0.0147, 0.5133, 0.7435]], "relaxed_in": "r²SCAN+rVV10", "before_relaxation": {"source": "a calculated one from the Alexandria database", "space_group": "P2_1/m", "cell": {"a": 7.845, "b": 7.794, "c": 9.491, "beta": 107.56}, "sites": [["Rb", "2e", 0.2442, 0.25, 0.0581], ["K", "2e", 0.2229, 0.25, 0.5581], ["Hg", "2e", 0.7622, 0.25, 0.6853], ["Br", "2e", 0.5591, 0.25, 0.407], ["Br", "2e", 0.5712, 0.25, 0.8736], ["Br", "4f", 0.0018, 0.5082, 0.7442]]}}, "values": {"formation_energy_eV_per_atom": -1.369, "energy_above_hull_meV_per_atom": 23, "cohesive_energy_eV_per_atom": 2.57, "band_gap_eV": 2.69, "gap_is_direct": true, "least_direct_gap_eV": 2.69, "density_g_per_cm3": 4.34, "volume_Å3_per_atom": 35.27, "magnetic_order": "none", "formation_energy_with_spin_orbit_eV_per_atom": -1.368, "band_gap_with_spin_orbit_eV": 2.63, "least_direct_gap_with_spin_orbit_eV": 2.63, "dimensions_of_bonding": 3, "is_polar": false, "nearest_neighbours_Å": {"Hg–Br": 2.61, "K–Br": 3.29, "Rb–Br": 3.36}, "neighbours": {"Rb": "8 Br (6 at 3.36 to 3.51 and 2 at 3.95 Å) [1 more Br at 4.69 Å]", "K": "8 Br (6 at 3.29 to 3.35 and 2 at 4.02 Å) and 2 Hg at 3.84 and 3.98 Å [1 more Br at 4.76 Å]", "Hg": "4 Br (2 at 2.61 and 2 at 2.65 Å) [HgBr₄ tetrahedron, angles 96 to 116°]", "Br1": "1 Hg at 2.61 Å, 3 K (1 at 3.29 and 2 at 4.02 Å) and 1 Rb at 3.36 Å", "Br2": "1 Hg at 2.61 Å, 1 K at 3.35 Å and 3 Rb (1 at 3.43 and 2 at 3.95 Å)", "Br3": "1 Hg at 2.65 Å, 2 K at 3.32 and 3.35 Å and 2 Rb at 3.48 and 3.51 Å"}, "lowest_mixture_of_other_formulas": [{"formula": "RbHgBr3", "space_group": "Pnma", "share_of_atoms": 0.476, "formation_energy_eV_per_atom": -1.157, "structure_is_by_analogy": true}, {"formula": "K4HgBr6", "space_group": "P4/mnc", "share_of_atoms": 0.393, "formation_energy_eV_per_atom": -1.602, "structure_is_by_analogy": true}, {"formula": "Rb4HgBr6", "space_group": "R-3c", "share_of_atoms": 0.131, "formation_energy_eV_per_atom": -1.616, "structure_is_by_analogy": true}], "energy_above_that_mixture_meV_per_atom": 23}, "notes_on_the_results": {"notes": ["No moments survive from a start with parallel spins.", "The band gap is direct, at Γ."], "on_the_method": {"known_error": "On compounds with a large volume per atom in our tests, it missed measured formation enthalpies by 0.06 eV per atom and volumes by 1.7% on average. Its competing phases and elements may have used any of our builds. Put on one zero, their energies agreed within 0.13 meV per atom in nine of ten, but about one magnetic run in fifty ended in another state."}}, "run_times": {"relaxation_and_ground_state": ["The learned potential PET-MAD, first guess at the structure, which DFT may not use (14 atoms): 15 s on 4 vCPUs (AMD EPYC).", "r²SCAN+rVV10 single point (14 atoms, 3×3×3 k-mesh, spin-polarised): 18 s on 16 vCPUs (Intel Xeon).", "r²SCAN+rVV10 single point (14 atoms, 18 k-points): 12 s on 4 vCPUs (Intel Xeon).", "r²SCAN+rVV10 relaxation, 2 runs (14 atoms): 15 s (90 k-points, 2 steps) and 24 s (3×3×3 k-mesh, 8 steps) on 16 vCPUs (Intel Xeon).", "r²SCAN+rVV10 single point with band energies, 2 runs (14 atoms, 3×3×3 k-mesh): 5 s (bands at 12 k-points) and 15 s (bands at 75 k-points) on 16 vCPUs.", "r²SCAN+rVV10+SOC single point with band energies (14 atoms, 18 k-points, bands at 14 k-points): 27 s on 16 vCPUs (Intel Xeon).", "Together these used 30 vCPU-minutes."]}}